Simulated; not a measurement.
{"formula": "NiPt2S4", "space_group": "Fd-3m", "property": "relaxed structure and formation energy", "method": {"name": "r²SCAN", "program": "dft", "known_error": "On compounds other than oxides and halides in our tests, it missed measured formation enthalpies by 0.06 eV per atom and volumes by 1.6% on average. Its competing phases and elements may have used any of our builds. Put on one zero, their energies agreed within 0.13 meV per atom in nine of ten, but about one magnetic run in fifty ended in another state."}, "notes": ["A learned potential took the relaxation's first steps, and DFT finished it. No distortion of lower symmetry was looked for, except any that an order of spins or orbitals brings, so the crystal may be unstable against one.", "The values with spin–orbit coupling rest on a further run, with no atom moved. All the others leave it out.", "The hull is built from a list of measured and predicted phases of these elements, in the same method. Most of those were relaxed by a learned potential and then loosely by DFT, which in a few left the potential's cell as it was.", "In our tests the cohesive energies of 22 transition metals missed by 0.4 eV per atom on average, and a compound carries its elements' errors in proportion.", "The formation energy is relative to ferromagnetic fcc Ni, fcc Pt and orthorhombic S₈.", "Our list of phases has no other structure of this formula, so none was compared."], "caution": "Some of these results are doubtful; see the notes after them.", "values": {"formation_energy_eV_per_atom": -0.454, "energy_above_hull_meV_per_atom": 43, "cohesive_energy_eV_per_atom": 4.43, "band_gap_eV": 0.19, "gap_is_direct": false, "least_direct_gap_eV": 0.68, "density_g_per_cm3": 8.14, "volume_Å3_per_atom": 16.81, "magnetic_order": "none", "formation_energy_with_spin_orbit_eV_per_atom": -0.454, "band_gap_with_spin_orbit_eV": 0.21, "least_direct_gap_with_spin_orbit_eV": 0.69, "dimensions_of_bonding": 3, "is_polar": false, "nearest_neighbours_Å": {"Ni–S": 2.2, "Pt–S": 2.4}, "neighbours": {"Ni": "4 S at 2.20 Å [NiS₄ tetrahedron]", "Pt": "6 S at 2.40 Å [PtS₆ octahedron]", "S": "1 Ni at 2.20 Å and 3 Pt at 2.40 Å"}, "shortest_distances_of_other_pairs_Å": {"Pt–Pt": 3.47}, "lowest_mixture_of_other_formulas": [{"formula": "PtS", "space_group": "P4_2/mmc", "share_of_atoms": 0.381, "formation_energy_eV_per_atom": -0.546, "structure_is_from": "the Materials Project"}, {"formula": "Ni3S4", "space_group": "Fd-3m", "share_of_atoms": 0.333, "formation_energy_eV_per_atom": -0.484, "structure_is_from": "the Materials Project"}, {"formula": "PtS2", "space_group": "P-3m1", "share_of_atoms": 0.286, "formation_energy_eV_per_atom": -0.45, "structure_is_from": "the Materials Project"}], "energy_above_that_mixture_meV_per_atom": 43}, "structure": {"origin_choice": 2, "cell": {"a": 9.801}, "sites": [["Ni", "8a", 0.125, 0.125, 0.125], ["Pt", "16d", 0.5, 0.5, 0.5], ["S", "32e", 0.2548, 0.2548, 0.2548]], "relaxed_in": "r²SCAN", "before_relaxation": {"source": "a calculated one from the Alexandria database", "space_group": "Fd-3m", "origin_choice": 2, "cell": {"a": 9.884}, "sites": [["Ni", "8a", 0.125, 0.125, 0.125], ["Pt", "16d", 0.5, 0.5, 0.5], ["S", "32e", 0.2553, 0.2553, 0.2553]]}}, "notes_on_the_results": {"notes": ["With a gap as narrow as this crystal's, r²SCAN can put the wrong valley lowest, as it does in Ge.", "Through its 4 S, Ni shares corners with 12 Pt. Through its 6 S, Pt shares edges with 6 Pt, and corners with 6 Ni.", "No lower state came from starting with parallel or opposed spins.", "The band gap is indirect, from Γ to a point near k = (0.83, 0, 0). The least direct gap lies at a point near k = (0.77, 0.08, 0). Here k is in the reciprocal axes of the conventional cell.", "In r²SCAN, a gap as narrow as this crystal's is often half the real one, or less."]}, "run_times": {"relaxation_and_ground_state": ["The learned potential PET-OMat, first guess at the structure, which DFT may not use (14 atoms): 7 s on 4 vCPUs (AMD EPYC).", "r²SCAN single point, 10 runs: from 6 s (14 atoms, 4×4×4 k-mesh, light settings) to 36 s (28 atoms, 32 k-points, spin-polarised, light settings) on 4 vCPUs (AMD EPYC), summing to 2.4 min.", "r²SCAN relaxation (14 atoms, 5×5×5 k-mesh, 5 steps): 12 s on 4 vCPUs (AMD EPYC).", "r²SCAN single point with band energies, 4 runs (14 atoms, 5×5×5 k-mesh): from 8 s (bands at 9 k-points) to 12 s (bands at 30 k-points) on 4 vCPUs (AMD EPYC), summing to 40 s.", "r²SCAN+SOC single point with band energies (14 atoms, 4×4×4 k-mesh, bands at 11 k-points): 10 s on 16 vCPUs (AMD EPYC).", "Together these used 16 vCPU-minutes."]}}